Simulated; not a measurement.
{"formula": "C4H8O8V", "space_group": "Aea2", "property": "electric field gradients and quadrupole couplings", "method": {"name": "r²SCAN+U+rVV10 (U = 1 eV on V)", "program": "dft", "known_error": "In our tests on 74 crystals, none a known magnet or with a U, 83 quadrupole couplings lay typically 10% from the measured ones, but small ones can be far off, and in four salts with nearly degenerate d orbitals Fe's Mössbauer splittings were mostly 1.6 to 3 times too large."}, "notes": ["The gradients are for atoms at rest. Vzz is the tensor's principal value of largest size. A coupling is the size of eQVzz/h, for the isotope's tabulated quadrupole moment Q (Stone, IAEA, INDC(NDS)-0833, 2021). A site's number counts its element's sites in the structure's order.", "The gradients are those of the magnetic state, whose order, uneven filling of the orbitals or slight distortion can give a site a gradient or an asymmetry that the structure's symmetry forbids. Where it makes a site's atoms differ, the largest is given. An NQR line leaves out the hyperfine field of that order, which would split it.", "Our tests had no ²H. Where water or a CH₃, NH₃ or NH₄ group turns, a measured coupling is an average, and can be far smaller.", "The remaining notes are on the crystal's structure and ground state.", "r²SCAN+U+rVV10 can choose the wrong magnetic order, or give one to a crystal that really has none.", "A U can give moments to a compound with one d electron that really has none, as it does the metal SrVO₃, and VO₂, whose ions really pair."], "caution": "Some of these results are doubtful; see the notes after them.", "structure": {"cell": {"a": 8.628, "b": 10.851, "c": 8.475}, "sites": [["V", "4a", 0, 0, -0.0052], ["H", "8b", 0.0142, 0.1523, 0.4019], ["H", "8b", 0.1588, 0.4368, 0.9187], ["H", "8b", 0.2254, 0.15, 0.1075], ["H", "8b", 0.2081, 0.1592, 0.9199], ["C", "8b", 0.0716, 0.4022, 0.8367], ["C", "8b", 0.1457, 0.3233, 0.7109], ["O", "4a", 0, 0, 0.2528], ["O", "4a", 0, 0, 0.8073], ["O", "8b", 0.1231, 0.3526, 0.5673], ["O", "8b", 0.1985, 0.1017, 0.0105], ["O", "8b", 0.2253, 0.2328, 0.7522]], "relaxed_in": "r²SCAN+U+rVV10 (U = 1 eV on V)", "starting_structure": "a measured one from the Crystallography Open Database"}, "values": {"sites": {"V": {"Vzz_1e21_V_per_m2": 0.47, "asymmetry": 0.63, "Vzz_axis": "along c (towards a neighbouring O)", "isotope": "51V", "quadrupole_coupling_size_MHz": 0.591, "highest_NQR_line_MHz": 0.121}, "H1": {"Vzz_1e21_V_per_m2": 2.59, "asymmetry": 0.1, "isotope": "2H", "quadrupole_coupling_size_MHz": 0.179, "highest_NQR_line_MHz": 0.139}, "H2": {"Vzz_1e21_V_per_m2": 2.58, "asymmetry": 0.08, "isotope": "2H", "quadrupole_coupling_size_MHz": 0.178, "highest_NQR_line_MHz": 0.137}, "H3": {"Vzz_1e21_V_per_m2": 2.61, "asymmetry": 0.16, "isotope": "2H", "quadrupole_coupling_size_MHz": 0.18, "highest_NQR_line_MHz": 0.142}, "H4": {"Vzz_1e21_V_per_m2": 2.91, "asymmetry": 0.1, "isotope": "2H", "quadrupole_coupling_size_MHz": 0.201, "highest_NQR_line_MHz": 0.156}, "C1": {"Vzz_1e21_V_per_m2": 4.63, "asymmetry": 0.26}, "C2": {"Vzz_1e21_V_per_m2": 3.84, "asymmetry": 0.47}, "O1": {"Vzz_1e21_V_per_m2": -18.8, "asymmetry": 0.87, "isotope": "17O", "quadrupole_coupling_size_MHz": 11.6, "highest_NQR_line_MHz": 3.15}, "O2": {"Vzz_1e21_V_per_m2": -3.64, "asymmetry": 0.33, "isotope": "17O", "quadrupole_coupling_size_MHz": 2.25, "highest_NQR_line_MHz": 0.662}, "O3": {"Vzz_1e21_V_per_m2": 10.7, "asymmetry": 0.91, "isotope": "17O", "quadrupole_coupling_size_MHz": 6.61, "highest_NQR_line_MHz": 1.78}, "O4": {"Vzz_1e21_V_per_m2": -11.6, "asymmetry": 0.62, "isotope": "17O", "quadrupole_coupling_size_MHz": 7.2, "highest_NQR_line_MHz": 2.03}, "O5": {"Vzz_1e21_V_per_m2": -11.0, "asymmetry": 0.77, "isotope": "17O", "quadrupole_coupling_size_MHz": 6.81, "highest_NQR_line_MHz": 1.87}}}, "ground_state": {"method": "r²SCAN+U+rVV10", "program": "dft", "energy_above_hull_meV_per_atom": 124, "magnetic_order": "ferromagnetic", "kind_of_order_is_decided_in_this_method": false}, "notes_on_the_results": {"notes": ["By Löwdin's projections, V's d orbitals hold 3.24 electrons, and dxy + dx²−y² − (dxz + dyz)/2 − dz² is +0.20, with z along the axis of Vzz. These counts move charge from anions to cations, so they compare only between sites with like neighbours, and to about 0.03 electron. A positive imbalance makes Vzz more positive, but uneven p orbitals, which aren't counted, often outweigh it.", "Where the asymmetry is near 1, Vzz's sign and axis say little.", "The remaining notes are on the crystal's structure and ground state.", "The magnetic order is undecided, since the lowest states are too close to rank with confidence.", "The electrons with a U may settle in several states, and this is the lowest that a search found in this cell."]}, "run_times": {"this_property": ["r²SCAN+U+rVV10 single point with electric field gradients (42 atoms, 128 k-points, spin-polarised): 67 s on 16 vCPUs (Intel Xeon).", "r²SCAN+U+rVV10 single point (42 atoms, 128 k-points, spin-polarised): 91 s on 16 vCPUs (Intel Xeon).", "Together these used 42 vCPU-minutes."]}}